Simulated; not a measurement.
{"formula": "Ni2Pd9Zn", "space_group": "P4/mmm", "property": "magnetic ground state among collinear orders", "method": {"name": "r²SCAN", "program": "dft", "known_error": "On metals of V to Ni other than oxides and halides in our tests, it told rightly whether a magnet has a net moment or is an antiferromagnet in 82 of 96, made strong magnets' net moments 14% too large on average, and gave moments to 13 of 22 that have no magnetic order. Its competing phases and elements may have used any of our builds. Put on one zero, their energies agreed within 0.13 meV per atom in nine of ten, but about one magnetic run in fifty ended in another state."}, "notes": ["The moments are spins alone, and a site's is that within a sphere whose radius is about 0.4 of its atom's shortest bond.", "A label such as Pd1 counts that element's sites, in the structure's order.", "Moments that are too large can reverse the polarisation's sign, as they do in iron.", "In our tests r²SCAN made most magnetic metals' net moments too large, a few by over half. A weak moment can be several times too large, and even a large one may not be real."], "caution": "Some of these results are doubtful; see the notes after them.", "structure": {"cell": {"a": 3.85, "c": 11.535}, "sites": [["Ni", "2g", 0, 0, 0.3336], ["Pd", "1c", 0.5, 0.5, 0], ["Pd", "2e", 0, 0.5, 0.5], ["Pd", "2h", 0.5, 0.5, 0.3351], ["Pd", "4i", 0, 0.5, 0.1696], ["Zn", "1a", 0, 0, 0]], "relaxed_in": "r²SCAN", "starting_structure": "a calculated one from the Alexandria database"}, "values": {"magnetic_order": "ferromagnetic", "kind_of_order_is_decided_in_this_method": false, "net_moment_μB_per_formula_unit": 4.31, "magnetisation_T": 0.29, "site_moments_μB": {"Ni": 1.15, "Pd1": 0.14, "Pd2": 0.34, "Pd3": 0.29, "Pd4": 0.22}, "spin_polarisation_at_fermi_level_percent": -45, "list_of_orders_from_another_structure_or_filling": [{"order": "spins opposed in all of the Ni–Ni pairs at 3.80 Å, none at 3.83 Å and none at 7.76 Å (no moment on Pd)", "energy_meV_per_magnetic_atom": -20}, {"order": "spins opposed in all of the Ni–Ni pairs at 3.80 Å, none at 3.83 Å and all at 7.76 Å (no moment on Pd)", "energy_meV_per_magnetic_atom": -13.7}, {"order": "spins opposed in none of the Ni–Ni pairs at 3.80 Å, none at 3.83 Å and all at 7.76 Å", "energy_meV_per_magnetic_atom": -1.1}, {"order": "spins opposed in none of the Ni–Ni pairs at 3.80 Å, half at 3.83 Å and none at 7.76 Å (no moment on Pd)", "energy_meV_per_magnetic_atom": -0.1}, {"order": "parallel spins", "energy_meV_per_magnetic_atom": 0}]}, "ground_state": {"method": "r²SCAN", "program": "dft", "energy_above_hull_meV_per_atom": 42}, "notes_on_the_results": {"notes": ["By their coarse meshes of k-points, the list's energies can be several meV off.", "The polarisation is averaged over about 0.1 eV, and is negative since it favours the minority spin.", "The magnetic order is undecided, since an order that lay near or below parallel spins in rougher runs has no final run on this structure. The values are for the lowest that has one.", "This is the lowest state found from 16 collinear starts. The list's distances and energies, per Ni, are from rougher runs with fewer k-points, on the structure to which parallel spins first relaxed. With the two compared states relaxed and with the full k-points, the best other state lies 19.1 meV per Ni higher. The list leaves out further states, from +2.7 up.", "Parallel spins end 45 meV per Ni lower from a later start than from their first one, which may come from another structure, other moments or another filling of the orbitals.", "A distortion to a lower symmetry shifts atoms by up to 0.03 Å, which is averaged out in the structure that is given.", "Another order, which lay 13.7 meV per Ni below parallel spins in the rougher runs, has no final run on this state's structure. So their lead may be smaller.", "The list is from before parallel spins gained 45 meV per Ni, so its differences hold much of that gain, and aren't couplings of the spins.", "The search for the ground state has two passes, and its times and messages cover both. That descent is used where it ends clearly lower. The competing phases had no such descent, so a magnetic one may have a lower state too, which would raise the crystal against it. Other runs, those with parallel spins too, may have ended in higher fillings of the orbitals with no warning, so the differences between the magnetic orders can be off either way.", "The filling of the orbitals can lower the symmetry, and so split sites and k-points that would be equivalent. The space group, polarity and names of k-points here are those of the structure with any slight distortion averaged out. To within 0.01 Å, the relaxed atoms themselves have the space group P2/m."]}}